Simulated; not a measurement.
{"formula": "Ba2InO3F", "space_group": "P4/nmm", "property": "point defect", "of": {"defect": "O on F's site"}, "method": {"name": "r²SCAN supercell at one k-point, searched from several starting structures in PBEsol, relaxed in VASP, given its energies by single points in our DFT code, corrected for its size, and set against HSE06's band edges", "program": "VASP 6.6.1 for the supercells' structures, with our DFT code for their energies, our DFT code for the band edges and the permittivity, and pydefect 0.10.1 for the correction", "known_error": "This sort of defect wasn't checked systematically, but donors' levels deeper than 0.1 eV were 0.4 eV from measured ones on average, and anion vacancies' 0.6 eV, and localised holes were up to 0.8 eV too deep; formation energies were 0.5 eV off for Schottky and Frenkel pairs, nearly all in halides, and a like calculation of neutral oxygen vacancies was 0.8 eV off. All those tests but the oxygen vacancies' had VASP's energies for the supercells, and not our DFT code's. The cells weren't relaxed again in our DFT code, which would usually change the energies only slightly. A capture's relaxation and emission peak are more sensitive to that."}, "notes": ["Charges from +1 to −1 were calculated, in a supercell of 112 atoms whose images lie 11.8 Å apart. There, at one mean-value k-point, away from Γ, VASP relaxed ten defect structures with PBEsol, and then, with r²SCAN, the best at each charge that the defect held. A relaxation stops, often at its first step in the second functional, once it is predicted to gain under 4 meV more in the first or 8 meV in the second, and that gain is counted. One that runs out of steps may have up to 50 meV left. The size correction (after Kumagai and Oba) uses a static permittivity of 15 to 23 by axis.", "The remaining notes are on the crystal's structure and ground state.", "The gap in r²SCAN is typically 20 to 30% too narrow, by our tests."], "caution": "Some of these results are doubtful; see the notes after them.", "values": {"host_band_gap_eV": 3.62, "stable_charges": null, "transition_levels": [{"charges": "0/-1", "above_valence_band_eV": null, "below_conduction_band_eV": null}], "formation_energy_with_fermi_level_at_valence_band_top_eV": {"0": 0.5, "-1": 1.23}, "formation_energy_with_fermi_level_in_mid_gap_eV": -0.58, "growth_for_these_energies": {"favours_the_defect": "most", "chemical_potentials_from_elements_at_0_K_eV": {"O": -1.1, "F": -4.2}, "in_equilibrium_with": ["O₂ gas at 1000 K and 1 bar", "solid Ba₃In₂O₆ from the Materials Project", "solid BaO from the Materials Project"]}, "opposite_growth": {"chemical_potentials_from_elements_at_0_K_eV": {"O": -3.09, "F": -4.9}, "in_equilibrium_with": ["elemental In", "solid BaF₂ from the Materials Project"], "adds_to_formation_energy_eV": 1.3}, "unpaired_electrons": {"0": 1, "-1": 0}, "capture_of_a_carrier": {"charge_before": 0, "captures": "electron", "zero_phonon_line_eV": 2.89, "relaxation_energy_eV": 1.03, "mean_phonon_energy_meV": 38, "huang_rhys_factor": 26.7, "classical_barrier_to_nonradiative_capture_eV": 0.85, "emission_peak_if_radiative_eV": 1.87, "emission_width_at_300_K_eV": 0.59}}, "structure": {"origin_choice": 2, "cell": {"a": 4.178, "c": 13.923}, "sites": [["Ba", "2c", 0.25, 0.25, 0.1021], ["Ba", "2c", 0.25, 0.25, 0.3801], ["In", "2c", 0.25, 0.25, 0.7663], ["O", "2c", 0.25, 0.25, 0.9179], ["O", "4f", 0.75, 0.25, 0.2591], ["F", "2c", 0.25, 0.25, 0.5743]], "relaxed_in": "r²SCAN", "starting_structure": "a calculated one from the Materials Project"}, "ground_state": {"method": "r²SCAN", "program": "our DFT code", "energy_above_hull_meV_per_atom": 0, "magnetic_order": "none"}, "notes_on_the_results": {"notes": ["Aligned by the mean electrostatic potential, HSE06's valence-band top lies 0.61 eV below r²SCAN's, and its conduction-band bottom 0.21 eV above r²SCAN's, whose gap is 2.80 eV with the supercell's settings. Unless it is said below, a deep level stays put while those edges move, so its depth changes by that edge's shift.", "The formation energies and levels are from single points in our DFT code with r²SCAN, at the same k-point, on the structures that VASP relaxed: the perfect cell's and the defect's at charges of +1 and −1, and also as the trapped hole distorts it. The elements' energies are our DFT code's too, as the chemical potentials are. The structures, the spins, the orbitals that decide which states count and the relaxation that follows a capture are VASP's. So are r²SCAN's own gap and band edges above. Any other structure's energy is VASP's, plus the two codes' difference at the nearest of those charges.", "At the level (0/−1) the hole is localised on a single O (one with 5 Ba and 1 In neighbours). Its energy is taken from the orbital that it empties, in the distorted cell with that orbital filled, since r²SCAN would spread it out, and moves with the valence-band top from r²SCAN to HSE06. It isn't known whether the defect can turn positive, since no starting structure put a second hole into the first one's distortion.", "At a charge of −1, it has 1 In at 2.29 Å, 5 Ba at 2.77 to 2.93 Å and 4 O at 3.08 Å, where F had 1 In at 2.67 Å, 5 Ba at 2.70 to 3.02 Å and 4 O at 3.12 Å. At a charge of 0 the defect has the localised hole. 75% of its orbital is on one O, with 11% on another O nearby. The first O's bond to In, of 2.29 Å, lengthens by 0.14 Å, and its 5 bonds to Ba, of 2.77 to 2.93 Å, lengthen by between 0.01 and 0.18 Å. Farther out, one O at 3.08 Å moves most, by 0.26 Å inwards.", "At a charge of 0 the defect can capture an electron from the conduction-band bottom, which frees 2.89 eV. The atoms then move, by 3.8 amu^½ Å in mass-weighted distance, and give 1.03 eV to phonons, so the emission peaks at 1.87 eV. Of that relaxation, 0.34 eV is the correction for the cell's size, mostly for the ions' polarisation beyond it. The motion and its forces are only those within the cell. By the forces that set off that motion, the phonons' mean energy is 38 meV, and so the Huang–Rhys factor is 27. That makes the band 0.47 eV wide at half its height in the cold, and 0.59 eV at 300 K. The two states' parabolas cross 0.85 eV up, which is the classical barrier to capture without light. Any error in HSE06's gap passes into these energies. Stiff modes rule the phonons' mean energy, so the Huang–Rhys factor is a lower bound. In our tests in GaN, this method's emission peaks were 0.15 to 0.9 eV too low.", "A state at a charge of 0 isn't counted, since some of the charge is in a band.", "F₂ and O₂ are taken as no richer than at 1000 K and 1 bar, and all else is at 0 K. With the Fermi level less than 2.40 eV below the conduction-band bottom its energy is below zero, so it would form until it had pushed the Fermi level back.", "Only the nearest neighbours are listed, so longer bonds may be left out. HSE06 often makes so wide a gap too narrow, by a few tenths of an eV or, in the widest, by over 2 eV, so levels may lie further from one edge or both than is given, and one just inside the true gap may be missed. The edges' error also passes into the formation energies of charged states, and of those with a shallow or localised carrier.", "At a charge of +1 this O may be lower if it bonds to a chalcogen atom of the host's, which the search didn't try at that charge. So the values that this is likeliest to change aren't given, and the others are for the structures that were found."]}, "run_times": {"this_property": ["Our DFT code, r²SCAN single point (14 atoms, 36 k-points): 6 s on 4 vCPUs (AMD EPYC).", "Our DFT code, HSE06 single point with band energies (14 atoms, 36 k-points, bands at 1 k-point): 43 s on 16 vCPUs (AMD EPYC).", "Our DFT code, r²SCAN single point with band energies (14 atoms, 147 k-points, bands at 4 k-points): 11 s on 4 vCPUs (AMD EPYC).", "Our DFT code, r²SCAN DFPT Γ-point phonons, permittivity and Born charges with their ground state (14 atoms, 36 k-points, further k-points of its own for the field's response): 23 s on 16 vCPUs (AMD EPYC).", "pydefect, finite-size charge corrections, 17 runs: 2 to 5 s each on 4 vCPUs (AMD EPYC), summing to 54 s.", "Our DFT code, r²SCAN single point, 4 runs (112 atoms, 1 k-point): from 71 s (charged cell) to 2.8 min on 4 vCPUs (Intel Xeon), summing to 8.4 min.", "Our DFT code, r²SCAN single point with band energies (14 atoms, 147 k-points, bands at 18 k-points): 43 s on 4 vCPUs (Intel Xeon).", "Its runs, timed or not, include those on the perfect crystal, and any on an element, but not those behind its hull of competing phases."]}}